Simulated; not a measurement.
{"formula": "Ca2BiRhO6", "space_group": "P2_1/c", "property": "electric field gradients and quadrupole couplings", "method": {"name": "r²SCAN", "program": "dft", "known_error": "In our tests on 74 crystals, 83 quadrupole couplings of various elements lay typically 10% from the measured ones, and within 25% four times in five, though small ones can be far off."}, "notes": ["The gradients are for atoms at rest. Vzz is the tensor's principal value of largest size. A coupling is the size of eQVzz/h, for the isotope's tabulated quadrupole moment Q (Stone, IAEA, INDC(NDS)-0833, 2021, and for Bi arXiv:2503.19488). A site's number counts its element's sites in the structure's order. The gradients are calculated with harder PAW data than usual, which can change the gradients at elements other than Bi by about a tenth.", "Spin–orbit coupling is left out, which can move the gradients at and beside Bi. In our tests it moved some heavy elements' by next to nothing, and Bi's in Bi₂Se₃ by over half."], "caution": "The crystal's structure or ground state is in some doubt; see the notes after the results.", "values": {"sites": {"Ca": {"Vzz_1e21_V_per_m2": -2.84, "asymmetry": 0.61, "isotope": "43Ca", "quadrupole_coupling_size_MHz": 2.8, "highest_NQR_line_MHz": 0.576}, "Bi": {"Vzz_1e21_V_per_m2": -6.44, "asymmetry": 0.42, "Vzz_axis": "at 40° to its shortest bond (to O)", "isotope": "209Bi", "quadrupole_coupling_size_MHz": 65.7, "highest_NQR_line_MHz": 10.8}, "Rh": {"Vzz_1e21_V_per_m2": -4.16, "asymmetry": 0.61}, "O1": {"Vzz_1e21_V_per_m2": 11.9, "asymmetry": 0.54, "isotope": "17O", "quadrupole_coupling_size_MHz": 7.38, "highest_NQR_line_MHz": 2.11}, "O2": {"Vzz_1e21_V_per_m2": 12.1, "asymmetry": 0.35, "isotope": "17O", "quadrupole_coupling_size_MHz": 7.49, "highest_NQR_line_MHz": 2.2}, "O3": {"Vzz_1e21_V_per_m2": 11.8, "asymmetry": 0.35, "isotope": "17O", "quadrupole_coupling_size_MHz": 7.28, "highest_NQR_line_MHz": 2.13}}}, "structure": {"cell": {"a": 5.52, "b": 5.738, "c": 9.52, "beta": 124.07}, "sites": [["Ca", "4e", 0.2739, 0.0645, 0.7529], ["Bi", "2a", 0, 0, 0], ["Rh", "2d", 0.5, 0, 0.5], ["O", "4e", 0.1412, 0.044, 0.2584], ["O", "4e", 0.2636, 0.6954, 0.0622], ["O", "4e", 0.3731, 0.2032, 0.0596]], "relaxed_in": "r²SCAN", "starting_structure": "a calculated one from the Alexandria database"}, "ground_state": {"method": "r²SCAN", "program": "dft", "energy_above_hull_meV_per_atom": 37, "magnetic_order": "none"}, "notes_on_the_results": {"notes": ["By Löwdin's projections, Bi's p orbital along the axis of Vzz holds 0.58 electrons, and the two across it 0.56 each on average. These counts move charge from anions to cations, so they compare only between sites with like neighbours, and to about 0.03 electron. In our tests an imbalance of under 0.2 electron followed the gradient poorly.", "The remaining notes are on the crystal's structure and ground state.", "In our tests on compounds of Rh, Ir, Pd, Pt or Au with oxygen or a halogen, so narrow a gap in r²SCAN was typically 45 to 65% narrower than HSE06's, which may itself be too wide."]}, "run_times": {"this_property": ["r²SCAN single point with electric field gradients (20 atoms, 160 k-points, 800 eV cutoff): 28 s on 16 vCPUs (AMD EPYC).", "r²SCAN single point (20 atoms, 160 k-points): 14 s on 16 vCPUs (AMD EPYC).", "Together these used 11 vCPU-minutes."]}}